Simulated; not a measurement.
{"formula": "CuAlSi", "space_group": "F-43m", "property": "band gap", "method": {"name": "HSE06, without phonons or spin–orbit coupling", "program": "dft", "known_error": "In our tests HSE06 closed several narrow gaps, of up to 0.3 eV, and an optical one of 0.75 eV. A zero can also be false where the real crystal has a lower symmetry."}, "structure": {"cell": {"a": 5.619}, "sites": [["Cu", "4a", 0, 0, 0], ["Al", "4c", 0.25, 0.25, 0.25], ["Si", "4d", 0.75, 0.75, 0.75]], "relaxed_in": "r²SCAN", "starting_structure": "a calculated one from the Alexandria database"}, "values": {"band_gap_eV": 0.0}, "ground_state": {"method": "r²SCAN", "program": "dft", "energy_above_hull_meV_per_atom": 64, "band_gap_eV": 0.0, "magnetic_order": "none"}, "run_times": {"this_property": ["HSE06 single point with band energies (3 atoms, 7×7×7 k-mesh, bands at 3 k-points): 9 s on 16 vCPUs (AMD EPYC)."]}}